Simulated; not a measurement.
{"formula": "Ba3Mg7In4", "space_group": "C2/m", "property": "surface energy and work function", "of": {"face": "(1 0 0)", "termination": "Ba, with Mg at 0.55 Å beneath it as cut"}, "method": {"name": "r²SCAN on a slab", "program": "dft", "known_error": "In our r²SCAN tests, work functions were 0.2 eV too low on average and up to 0.7 (37 faces of 16 crystals), and five elements' mean surface energies within 21% of measurement; compounds' are untested."}, "notes": ["The surface stress is rough: in our test on one face of a metal, it went from 0.8 to 1.9 N/m with the mesh and the thickness.", "The slab is bare and stoichiometric. A learned potential (PET-OMat) chose its cut and starting positions, from which r²SCAN relaxed it. A reconstruction may have been missed, and no other thickness was tried."], "values": {"surface_energy_J_per_m2": 0.61, "work_function_eV": 2.72, "tensile_surface_stress_averaged_over_directions_N_per_m": 0.7, "outer_atoms_move_out_from_slab_middle_A": {"Ba": 0.06}}, "structure": {"cell": {"a": 18.562, "b": 5.113, "c": 10.594, "beta": 124.24}, "sites": [["Ba", "2a", 0, 0, 0], ["Ba", "4i", 0.295, 0, 0.2936], ["Mg", "2c", 0, 0, 0.5], ["Mg", "4i", 0.1516, 0, 0.4245], ["Mg", "4i", 0.3309, 0, 0.9815], ["Mg", "4i", 0.4988, 0, 0.6894], ["In", "4i", 0.1269, 0, 0.8384], ["In", "4i", 0.3455, 0, 0.7134]], "relaxed_in": "r²SCAN", "starting_structure": "a calculated one from the Alexandria database", "slab": {"atoms": 28, "thickness_A": 15.3, "surface_cell": {"a": 5.11, "b": 10.59, "gamma": 90.0}}}, "ground_state": {"method": "r²SCAN", "program": "dft", "energy_above_hull_meV_per_atom": 33, "magnetic_order": "none"}, "notes_on_the_results": {"notes": ["The cut breaks 11.1 Ba–In (3.62 to 4.01 Å), 11.1 Ba–Mg (3.58 to 3.63 Å) and 7.4 Mg–In (3.15 to 3.19 Å) bonds per nm², for the two new faces together."]}, "run_times": {"this_property": ["The learned potential PET-OMat, first guess at the structure, which DFT may not use (14 atoms): 10 s on 4 vCPUs (AMD EPYC).", "The learned potential PET-OMat, screening and relaxations of candidate slabs, 3 runs (at most 112 atoms): from 40 s (1 face) to 5.4 min (14 faces) on 16 vCPUs, summing to 8.2 min.", "r²SCAN relaxation in a fixed cell, 4 runs (cell with vacuum): from 34 s (28 atoms, 32 k-points, 5 steps) to 3.9 min (56 atoms, 16 k-points, 5 steps) on 16 vCPUs, summing to 7.2 min.", "r²SCAN single point, 8 runs: from 25 s (14 atoms, 528 k-points) to 2.4 min (28 atoms, 66 k-points, cell with vacuum) on 16 vCPUs, summing to 12 min.", "Together these used 7.2 vCPU-hours.", "These runs were for 4 cuts of its faces together."]}}